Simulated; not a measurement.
{"formula": "CuAu6Ga2", "space_group": "C2/m", "property": "plasma frequency and Fermi velocity", "method": {"name": "r²SCAN", "program": "The DFT code and BoltzTraP2 26.3.1", "known_error": "In our tests on 28 metals, its plasma frequencies missed the measured ones by 13% in the median and were mostly too high, most of all in the magnets Fe and FeSn, at 1.7 and 2.6 times the measured."}, "notes": ["BoltzTraP2 interpolated the bands from 7744 irreducible k-points. The sums over the Fermi surface are at 300 K, without spin–orbit coupling. The plasma frequency is Drude's, unscreened. All electrons are taken to have one mean free path λ, which isn't calculated. Correlations that make electrons heavier are left out."], "structure": {"cell": {"a": 11.749, "b": 3.928, "c": 8.443, "beta": 129.64}, "sites": [["Cu", "2a", 0, 0, 0], ["Au", "4i", 0.0138, 0, 0.6786], ["Au", "4i", 0.3061, 0, 0.3496], ["Au", "4i", 0.3354, 0, 0.9903], ["Ga", "4i", 0.3697, 0, 0.7065]], "relaxed_in": "r²SCAN", "starting_structure": "a calculated one from the Alexandria database"}, "values": {"plasma_frequency_eV": 7.15, "rms_fermi_velocity_1e5_m_per_s": 10.6, "resistivity_times_mean_free_path_1e-16_ohm_m2": 10.6, "lowest_plasma_frequency_eV": 6.89, "highest_plasma_frequency_eV": 7.41, "resistivity_times_mean_free_path_along_best_axis_1e-16_ohm_m2": 9.86, "resistivity_times_mean_free_path_along_worst_axis_1e-16_ohm_m2": 11.7}, "ground_state": {"method": "r²SCAN", "program": "dft", "energy_above_hull_meV_per_atom": 40, "magnetic_order": "none"}, "notes_on_the_results": {"notes": ["The plasma frequency is 7.41 eV at 4° from the normal to the ab plane, 7.13 along b and 6.89 at 4° from a, with a root mean square of 7.15. On their own k-mesh, these sums have 0.29 states per eV and atom at the Fermi level.", "The resistivity times λ is 9.86 × 10⁻¹⁶ Ω m² at 14° from the normal to the ab plane, 10.4 along b and 11.7 at 14° from a, with a harmonic mean of 10.6."]}, "run_times": {"this_property": ["r²SCAN single point with band energies, 18 runs (9 atoms, 300 k-points): from 11 s (bands at 148 k-points) to 33 s (bands at 928 k-points) on 16 vCPUs (AMD EPYC), summing to 6.8 min.", "BoltzTraP2, band interpolation and Boltzmann transport, 4 runs (9 atoms, 5 bands): from 12 s (384 irreducible k-points) to 37 s (2,783 irreducible k-points) on 4 vCPUs (Intel Xeon), summing to 75 s.", "BoltzTraP2, band interpolation and Boltzmann transport (9 atoms, 5 bands, 7,744 irreducible k-points): 2.4 min on 32 vCPUs (AMD EPYC).", "Together these used 3.2 vCPU-hours."]}}